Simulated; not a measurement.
{"formula": "Ba2Pd6PtGe", "space_group": "C2/m", "property": "electric field gradients and quadrupole couplings", "method": {"name": "r²SCAN", "program": "our DFT code", "known_error": "These runs use's own PAW data, which differ from the ground state's."}, "notes": ["The gradients are for atoms at rest. Vzz is the tensor's principal value of largest size. A coupling is the size of eQVzz/h, for the isotope's tabulated quadrupole moment Q (Stone, IAEA, INDC(NDS)-0833, 2021). A site's number counts its element's sites in the structure's order.", "Spin–orbit coupling is left out, which can move the gradients at and beside Pt. In our tests it moved some heavy elements' by next to nothing, and Bi's in Bi₂Se₃ by over half.", "We haven't compared a gradient at Pt with measurement, so the known error doesn't cover it."], "caution": "Some of these results are doubtful; see the notes after them.", "values": {"sites": {"Ba": {"Vzz_1e21_V_per_m2": 2.13, "asymmetry": 0.29, "isotope": "137Ba", "quadrupole_coupling_size_MHz": 12.1, "highest_NQR_line_MHz": 6.15}, "Pd1": {"Vzz_1e21_V_per_m2": -7.46, "asymmetry": 0.74, "isotope": "105Pd", "quadrupole_coupling_size_MHz": 119, "highest_NQR_line_MHz": 32.9}, "Pd2": {"Vzz_1e21_V_per_m2": -9.28, "asymmetry": 0.47, "isotope": "105Pd", "quadrupole_coupling_size_MHz": 148, "highest_NQR_line_MHz": 42.7}, "Pt": {"Vzz_1e21_V_per_m2": -21.9, "asymmetry": 0.16, "Vzz_axis": "at 37° to its shortest bond (to Pd)"}, "Ge": {"Vzz_1e21_V_per_m2": -13.9, "asymmetry": 0.08, "isotope": "73Ge", "quadrupole_coupling_size_MHz": 66.1, "highest_NQR_line_MHz": 11.0}}}, "structure": {"cell": {"a": 12.128, "b": 5.505, "c": 8.631, "beta": 130.93}, "sites": [["Ba", "4i", 0.2676, 0, 0.8131], ["Pd", "4i", 0.2522, 0, 0.3975], ["Pd", "8j", 0.0149, 0.2488, 0.2795], ["Pt", "2a", 0, 0, 0], ["Ge", "2d", 0, 0.5, 0.5]], "relaxed_in": "r²SCAN", "starting_structure": "a calculated one from the Alexandria database"}, "ground_state": {"method": "r²SCAN", "program": "our DFT code", "energy_above_hull_meV_per_atom": 48, "magnetic_order": "none"}, "notes_on_the_results": {"notes": ["By Löwdin's projections in our DFT code, Pt's d orbitals hold 9.13 electrons, and dxy + dx²−y² − (dxz + dyz)/2 − dz² is +0.15, with z along the axis of Vzz. These counts move charge from anions to cations, so they compare only between sites with like neighbours, and to about 0.03 electron. A positive imbalance makes Vzz more positive, but uneven p orbitals, which aren't counted, often outweigh it.", "The gradient at Pd1, Pd2 and Pt is what is left of large parts that cancel. In our repeats of gradients over 0.3 × 10²¹ V/m² that passed our other checks, our DFT code's and VASP's sizes differed by over a quarter at 3 of 36 sites of Pd.", "At Ba, Pd1, Pd2 and Ge, a coarser mesh of k-points may change the gradient by up to a quarter, or by 0.04 × 10²¹ V/m² where it is small."]}, "run_times": {"this_property": ["Our DFT code, r²SCAN single point with electric field gradients (10 atoms, 2,025 k-points): 98 s on 16 vCPUs (Intel Xeon).", "Our DFT code, r²SCAN single point with electric field gradients on a coarser k-mesh as a check (10 atoms, 900 k-points): 75 s on 4 vCPUs (Intel Xeon).", "Our DFT code, r²SCAN single point (10 atoms, 486 k-points): 22 s on 16 vCPUs (AMD EPYC).", "Together these used 37 vCPU-minutes."]}}